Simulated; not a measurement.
{"formula": "BaGe4O9", "space_group": "P321", "property": "Pockels effect", "method": {"name": "r²SCAN perturbation theory for χ⁽²⁾, the Raman tensors, the Born charges and the vibrations at Γ, in a clamped cell at 0 K and at low optical frequency", "program": "The DFT code, with our own scripts for combining those by Veithen, Gonze and Ghosez's formula", "known_error": "In our tests on ten bulk crystals with gaps over 1.5 eV in r²SCAN, a main entry was typically 16% from the measured one and 0.6 to 1.3 times it, but three or four times off against films of AlN and GaN, and other entries were rougher."}, "notes": ["r is in Voigt's notation, with x along a and z along c. Symmetry gives the entries that aren't listed, and all change sign in the inverted crystal.", "Each largest value is over all polarisations of the light and directions of the field. The field's sense, which isn't given, is the one that makes r positive, and its parts' signs follow that.", "A field E changes the refractive index n by −n³rE/2.", "The remaining notes are on the crystal's structure and ground state.", "The gap in r²SCAN is typically 20 to 30% too narrow, by our tests."], "structure": {"cell": {"a": 11.65, "c": 4.755}, "sites": [["Ba", "3e", 0.332, 0, 0], ["Ge", "1a", 0, 0, 0], ["Ge", "2d", "1/3", "2/3", 0.101], ["Ge", "3f", 0.821, 0, 0.5], ["Ge", "6g", 0.1498, 0.6625, 0.5916], ["O", "3f", 0.5179, 0, 0.5], ["O", "6g", 0.0636, 0.1518, 0.2352], ["O", "6g", 0.1115, 0.7868, 0.6916], ["O", "6g", 0.182, 0.5884, 0.8752], ["O", "6g", 0.2502, 0.5137, 0.3256]], "relaxed_in": "r²SCAN", "starting_structure": "a calculated one from the Materials Project"}, "values": {"largest_r_pm_per_V": 0.56, "largest_n3r_pm_per_V": 3.26, "largest_n3r_over_the_permittivity_along_the_field_pm_per_V": 0.33, "of_the_largest_r": {"light_polarised": "at θ = 62° from z and φ = 30° from x", "field": "along b", "electrons_part_pm_per_V": 0.08, "ions_part_pm_per_V": 0.47, "clamped_permittivity_along_the_field": 9.79, "vibrations_that_give_most": [{"frequency_cm-1": 107, "part_pm_per_V": 0.37, "kinetic_energy": "60% on Ba, 25% on Ge and 15% on O"}, {"frequency_cm-1": 559, "part_pm_per_V": 0.22, "kinetic_energy": "68% on O and 32% on Ge"}]}, "r_pm_per_V": {"r11": 0.4, "r41": 0.29}, "electrons_parts_pm_per_V": {"r11": 0.11, "r41": 0.0}, "ions_parts_pm_per_V": {"r11": 0.3, "r41": 0.29}, "refractive_indices_for_light_polarised": {"across c": 1.807, "along c": 1.787}}, "measured": ["Measured: refractive index 1.797 (at 589 nm, in the basal plane, polarizing microscope).", "Measured: refractive index 1.783 (at 589 nm, along c, polarizing microscope)."], "ground_state": {"method": "r²SCAN", "program": "dft", "energy_above_hull_meV_per_atom": 0, "magnetic_order": "none"}, "notes_on_the_results": {"notes": ["The electrons' response keeps r²SCAN's own gap, which is about 4.0 eV on its k-mesh, though a mesh can miss the band edges. The cell is clamped, as above its acoustic resonances, so the part that a piezoelectric strain adds is left out.", "The product n³r is largest for about the same light and field as r.", "The ratio of n³r to the clamped permittivity along the field is largest for about the same light and field as r."]}, "run_times": {"this_property": ["r²SCAN DFPT Raman tensors and χ⁽²⁾ with their ground state (42 atoms, 16 k-points, 96-point k-mesh for the field's response in a reduced basis): 58 min on 32 vCPUs (AMD EPYC).", "r²SCAN DFPT Γ-point phonons, permittivity and Born charges with their ground state (42 atoms, 20 k-points, 96-point k-mesh for the field's response in a reduced basis): 27 min on 16 vCPUs (AMD EPYC).", "Together these used 38 vCPU-hours."]}}